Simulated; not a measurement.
{"series": "on amorphous SiO₂ with 4.1 OH per nm²: first SiHL₃ binds at O–H and loses L as HL; then the grafted group loses L as HL to another O–H; and in this step H₂O replaces the grafted group's L with OH, releasing HL", "what_changes": "the ligand L", "about": "These values are gathered from the members' own records, and the series may have further members that aren't given here. A pair of members is compared in the methods that have both. The methods disagree on it if two put it in opposite orders, each by more than any stated margin, and it's otherwise too close to tell if one is within that margin. Signs are counted likewise. A percentage is null where the mean size is within the margin. Agreement between methods doesn't show that they're right.", "quantities": [{"quantity": "the barrier from the lowest earlier minimum on the surface to the saddle, in eV", "methods_and_checks": ["Plane-wave PAW DFT on slabs in VASP 6.6.1, with no zero-point terms. A learned potential proposed the structures, r²SCAN+rVV10 converged them, and any other method is a single point on those. This sort of step missed our check against measurements. Against 4 measured apparent activation energies, of silanes with silica's OH and of water with Al–CH₃, with zero-point terms added, r²SCAN+rVV10 was off by 0.27 eV on average (31% of their mean size), and too low in 2. On the same structures the error was 0.26 eV (30%) in HSE06-D3(BJ), 0.28 eV (33%) in rev-vdW-DF2, 0.48 eV (56%) in RPBE. Of 5 differences over 0.3 eV between those cases, r²SCAN+rVV10 had the right sign in 3, and was off by 0.45 eV (55%) on average. One reference was measured in supercritical CO₂, and one is our slope through two measured rates. No barrier of a metal precursor, or on a nitride, was checked. As a rough test of energies, one molecule's ligand exchanges in r²SCAN+rVV10 released this share of a whole cycle's measured heat, which includes the film's condensation: 72% for Al₂O₃. These checks, and any counts of repeated searches, are from calculations in our DFT code, another code. On our DFT code's structures for 81 cases, VASP's barriers and energies differed from that code's by a mean 0.016 eV in r²SCAN+rVV10 (1.4% of their mean size), by 0.009 eV or less in HSE06-D3(BJ) and RPBE (under 1%), and by 0.031 eV in rev-vdW-DF2 (3%). In the 38 quickest of 64 cases that were repeated whole, r²SCAN+rVV10's values differed by a median 0.013 eV (1%). But three of those searches ended with another path or site, and had values up to fourfold, or 1.5 eV, apart. RPBE has no dispersion term, so can put a state that dispersion binds, as it does a large adsorbed molecule, far too high. The methods' agreement is therefore also counted without it. A value “on a cluster” is a hybrid's on the slab, corrected to the named method on a cluster that is cut from it, and so isn't independent of that hybrid's."], "members": [{"member": "Cl", "note": "Its own record lists a doubt. Its first exchange was kept to paired silanols, and so may be at another site than that exchange's own record has. It lies at whichever site of one amorphous patch its own search chose, so a difference from another member can be that of their sites. Its saddle is very loose, or another motion's.", "r²SCAN+rVV10": 0.79, "CCSD(T) on a cluster": 0.91, "HSE06-D3(BJ)": 0.84, "rev-vdW-DF2": 0.8, "RPBE": 1.05, "ωB97M-V on a cluster": 0.82}, {"member": "NMe₂", "note": "Its first exchange was kept to paired silanols, and so may be at another site than that exchange's own record has. It lies at whichever site of one amorphous patch its own search chose, so a difference from another member can be that of their sites.", "r²SCAN+rVV10": 0.7, "CCSD(T) on a cluster": 0.85, "HSE06-D3(BJ)": 0.76, "rev-vdW-DF2": 0.64, "RPBE": 0.79, "ωB97M-V on a cluster": 0.8}], "agreement": {"margin": 0.03, "all methods but CCSD(T) on a cluster and RPBE and ωB97M-V on a cluster": {"on_each_member's_sign": {"agree": 2, "disagree": 0}, "on_each_pair's_order": {"agree": 1, "disagree": 0}}, "all methods": {"on_each_member's_sign": {"agree": 2, "disagree": 0}, "on_each_pair's_order": {"agree": 0, "disagree": 0, "too_close_to_tell": 1}}, "HSE06-D3(BJ) against r²SCAN+rVV10": {"on_each_member's_sign": {"agree": 2, "disagree": 0}, "on_each_pair's_order": {"agree": 1, "disagree": 0}, "mean_difference": 0.055, "mean_absolute_difference_as_percent_of_the_mean_size": 7.4, "mean_absolute_difference_in_changes_between_members_as_percent_of_their_mean_size": 11.1}, "rev-vdW-DF2 against r²SCAN+rVV10": {"on_each_member's_sign": {"agree": 2, "disagree": 0}, "on_each_pair's_order": {"agree": 1, "disagree": 0}, "mean_difference": -0.025, "mean_absolute_difference_as_percent_of_the_mean_size": 4.7, "mean_absolute_difference_in_changes_between_members_as_percent_of_their_mean_size": 77.8}, "CCSD(T) on a cluster against r²SCAN+rVV10": {"on_each_member's_sign": {"agree": 2, "disagree": 0}, "on_each_pair's_order": {"agree": 1, "disagree": 0}, "mean_difference": 0.135, "mean_absolute_difference_as_percent_of_the_mean_size": 18.1, "mean_absolute_difference_in_changes_between_members_as_percent_of_their_mean_size": 33.3}, "RPBE against r²SCAN+rVV10": {"on_each_member's_sign": {"agree": 2, "disagree": 0}, "on_each_pair's_order": {"agree": 1, "disagree": 0}, "mean_difference": 0.175, "mean_absolute_difference_as_percent_of_the_mean_size": 23.5, "mean_absolute_difference_in_changes_between_members_as_percent_of_their_mean_size": 188.9}, "ωB97M-V on a cluster against r²SCAN+rVV10": {"on_each_member's_sign": {"agree": 2, "disagree": 0}, "on_each_pair's_order": {"agree": 0, "disagree": 0, "too_close_to_tell": 1}, "mean_difference": 0.065, "mean_absolute_difference_as_percent_of_the_mean_size": 8.7, "mean_absolute_difference_in_changes_between_members_as_percent_of_their_mean_size": 77.8}}}, {"quantity": "the largest rise on the whole way from the reactants to the products, any desorption included, in eV", "methods_and_checks": ["Plane-wave PAW DFT on slabs in VASP 6.6.1, with no zero-point terms. A learned potential proposed the structures, r²SCAN+rVV10 converged them, and any other method is a single point on those. This sort of step missed our check against measurements. Against 4 measured apparent activation energies, of silanes with silica's OH and of water with Al–CH₃, with zero-point terms added, r²SCAN+rVV10 was off by 0.27 eV on average (31% of their mean size), and too low in 2. On the same structures the error was 0.26 eV (30%) in HSE06-D3(BJ), 0.28 eV (33%) in rev-vdW-DF2, 0.48 eV (56%) in RPBE. Of 5 differences over 0.3 eV between those cases, r²SCAN+rVV10 had the right sign in 3, and was off by 0.45 eV (55%) on average. One reference was measured in supercritical CO₂, and one is our slope through two measured rates. No barrier of a metal precursor, or on a nitride, was checked. As a rough test of energies, one molecule's ligand exchanges in r²SCAN+rVV10 released this share of a whole cycle's measured heat, which includes the film's condensation: 72% for Al₂O₃. These checks, and any counts of repeated searches, are from calculations in our DFT code, another code. On our DFT code's structures for 81 cases, VASP's barriers and energies differed from that code's by a mean 0.016 eV in r²SCAN+rVV10 (1.4% of their mean size), by 0.009 eV or less in HSE06-D3(BJ) and RPBE (under 1%), and by 0.031 eV in rev-vdW-DF2 (3%). In the 38 quickest of 64 cases that were repeated whole, r²SCAN+rVV10's values differed by a median 0.013 eV (1%). But three of those searches ended with another path or site, and had values up to fourfold, or 1.5 eV, apart. RPBE has no dispersion term, so can put a state that dispersion binds, as it does a large adsorbed molecule, far too high. The methods' agreement is therefore also counted without it. A value “on a cluster” is a hybrid's on the slab, corrected to the named method on a cluster that is cut from it, and so isn't independent of that hybrid's."], "members": [{"member": "Cl", "note": "Its own record lists a doubt. Its first exchange was kept to paired silanols, and so may be at another site than that exchange's own record has. It lies at whichever site of one amorphous patch its own search chose, so a difference from another member can be that of their sites. Its saddle is very loose, or another motion's.", "r²SCAN+rVV10": 0.79, "CCSD(T) on a cluster": 0.91, "HSE06-D3(BJ)": 0.84, "rev-vdW-DF2": 0.8, "RPBE": 1.05, "ωB97M-V on a cluster": 0.82}, {"member": "NMe₂", "note": "Its first exchange was kept to paired silanols, and so may be at another site than that exchange's own record has. It lies at whichever site of one amorphous patch its own search chose, so a difference from another member can be that of their sites.", "r²SCAN+rVV10": 0.74, "CCSD(T) on a cluster": 0.85, "HSE06-D3(BJ)": 0.76, "rev-vdW-DF2": 0.74, "RPBE": 0.79, "ωB97M-V on a cluster": 0.8}], "agreement": {"margin": 0.03, "all methods but CCSD(T) on a cluster and RPBE and ωB97M-V on a cluster": {"on_each_member's_sign": {"agree": 2, "disagree": 0}, "on_each_pair's_order": {"agree": 1, "disagree": 0}}, "all methods": {"on_each_member's_sign": {"agree": 2, "disagree": 0}, "on_each_pair's_order": {"agree": 0, "disagree": 0, "too_close_to_tell": 1}}, "HSE06-D3(BJ) against r²SCAN+rVV10": {"on_each_member's_sign": {"agree": 2, "disagree": 0}, "on_each_pair's_order": {"agree": 1, "disagree": 0}, "mean_difference": 0.035, "mean_absolute_difference_as_percent_of_the_mean_size": 4.6, "mean_absolute_difference_in_changes_between_members_as_percent_of_their_mean_size": 60.0}, "rev-vdW-DF2 against r²SCAN+rVV10": {"on_each_member's_sign": {"agree": 2, "disagree": 0}, "on_each_pair's_order": {"agree": 1, "disagree": 0}, "mean_difference": 0.005, "mean_absolute_difference_as_percent_of_the_mean_size": 0.7, "mean_absolute_difference_in_changes_between_members_as_percent_of_their_mean_size": 20.0}, "CCSD(T) on a cluster against r²SCAN+rVV10": {"on_each_member's_sign": {"agree": 2, "disagree": 0}, "on_each_pair's_order": {"agree": 1, "disagree": 0}, "mean_difference": 0.115, "mean_absolute_difference_as_percent_of_the_mean_size": 15.0, "mean_absolute_difference_in_changes_between_members_as_percent_of_their_mean_size": 20.0}, "RPBE against r²SCAN+rVV10": {"on_each_member's_sign": {"agree": 2, "disagree": 0}, "on_each_pair's_order": {"agree": 1, "disagree": 0}, "mean_difference": 0.155, "mean_absolute_difference_as_percent_of_the_mean_size": 20.3, "mean_absolute_difference_in_changes_between_members_as_percent_of_their_mean_size": 420.0}, "ωB97M-V on a cluster against r²SCAN+rVV10": {"on_each_member's_sign": {"agree": 2, "disagree": 0}, "on_each_pair's_order": {"agree": 0, "disagree": 0, "too_close_to_tell": 1}, "mean_difference": 0.045, "mean_absolute_difference_as_percent_of_the_mean_size": 5.9, "mean_absolute_difference_in_changes_between_members_as_percent_of_their_mean_size": 60.0}}}, {"quantity": "the saddle's energy from the gas, in eV", "methods_and_checks": ["Plane-wave PAW DFT on slabs in VASP 6.6.1, with no zero-point terms. A learned potential proposed the structures, r²SCAN+rVV10 converged them, and any other method is a single point on those. This sort of step missed our check against measurements. Against 4 measured apparent activation energies, of silanes with silica's OH and of water with Al–CH₃, with zero-point terms added, r²SCAN+rVV10 was off by 0.27 eV on average (31% of their mean size), and too low in 2. On the same structures the error was 0.26 eV (30%) in HSE06-D3(BJ), 0.28 eV (33%) in rev-vdW-DF2, 0.48 eV (56%) in RPBE. Of 5 differences over 0.3 eV between those cases, r²SCAN+rVV10 had the right sign in 3, and was off by 0.45 eV (55%) on average. One reference was measured in supercritical CO₂, and one is our slope through two measured rates. No barrier of a metal precursor, or on a nitride, was checked. As a rough test of energies, one molecule's ligand exchanges in r²SCAN+rVV10 released this share of a whole cycle's measured heat, which includes the film's condensation: 72% for Al₂O₃. These checks, and any counts of repeated searches, are from calculations in our DFT code, another code. On our DFT code's structures for 81 cases, VASP's barriers and energies differed from that code's by a mean 0.016 eV in r²SCAN+rVV10 (1.4% of their mean size), by 0.009 eV or less in HSE06-D3(BJ) and RPBE (under 1%), and by 0.031 eV in rev-vdW-DF2 (3%). In the 38 quickest of 64 cases that were repeated whole, r²SCAN+rVV10's values differed by a median 0.013 eV (1%). But three of those searches ended with another path or site, and had values up to fourfold, or 1.5 eV, apart. RPBE has no dispersion term, so can put a state that dispersion binds, as it does a large adsorbed molecule, far too high. The methods' agreement is therefore also counted without it. A value “on a cluster” is a hybrid's on the slab, corrected to the named method on a cluster that is cut from it, and so isn't independent of that hybrid's."], "members": [{"member": "Cl", "note": "Its own record lists a doubt. Its first exchange was kept to paired silanols, and so may be at another site than that exchange's own record has. It lies at whichever site of one amorphous patch its own search chose, so a difference from another member can be that of their sites. Its saddle is very loose, or another motion's.", "r²SCAN+rVV10": 0.2, "CCSD(T) on a cluster": 0.37, "HSE06-D3(BJ)": 0.29, "rev-vdW-DF2": 0.25, "RPBE": 0.76, "ωB97M-V on a cluster": 0.27}, {"member": "NMe₂", "note": "Its first exchange was kept to paired silanols, and so may be at another site than that exchange's own record has. It lies at whichever site of one amorphous patch its own search chose, so a difference from another member can be that of their sites.", "r²SCAN+rVV10": 0.1, "CCSD(T) on a cluster": 0.33, "HSE06-D3(BJ)": 0.24, "rev-vdW-DF2": 0.11, "RPBE": 0.7, "ωB97M-V on a cluster": 0.27}], "agreement": {"margin": 0.03, "all methods but CCSD(T) on a cluster and RPBE and ωB97M-V on a cluster": {"on_each_member's_sign": {"agree": 2, "disagree": 0}, "on_each_pair's_order": {"agree": 1, "disagree": 0}}, "all methods": {"on_each_member's_sign": {"agree": 2, "disagree": 0}, "on_each_pair's_order": {"agree": 0, "disagree": 0, "too_close_to_tell": 1}}, "HSE06-D3(BJ) against r²SCAN+rVV10": {"on_each_member's_sign": {"agree": 2, "disagree": 0}, "on_each_pair's_order": {"agree": 1, "disagree": 0}, "mean_difference": 0.115, "mean_absolute_difference_as_percent_of_the_mean_size": 76.7, "mean_absolute_difference_in_changes_between_members_as_percent_of_their_mean_size": 50.0}, "rev-vdW-DF2 against r²SCAN+rVV10": {"on_each_member's_sign": {"agree": 2, "disagree": 0}, "on_each_pair's_order": {"agree": 1, "disagree": 0}, "mean_difference": 0.03, "mean_absolute_difference_as_percent_of_the_mean_size": 20.0, "mean_absolute_difference_in_changes_between_members_as_percent_of_their_mean_size": 40.0}, "CCSD(T) on a cluster against r²SCAN+rVV10": {"on_each_member's_sign": {"agree": 2, "disagree": 0}, "on_each_pair's_order": {"agree": 1, "disagree": 0}, "mean_difference": 0.2, "mean_absolute_difference_as_percent_of_the_mean_size": 133.3, "mean_absolute_difference_in_changes_between_members_as_percent_of_their_mean_size": 60.0}, "RPBE against r²SCAN+rVV10": {"on_each_member's_sign": {"agree": 2, "disagree": 0}, "on_each_pair's_order": {"agree": 1, "disagree": 0}, "mean_difference": 0.58, "mean_absolute_difference_as_percent_of_the_mean_size": 386.7, "mean_absolute_difference_in_changes_between_members_as_percent_of_their_mean_size": 40.0}, "ωB97M-V on a cluster against r²SCAN+rVV10": {"on_each_member's_sign": {"agree": 2, "disagree": 0}, "on_each_pair's_order": {"agree": 0, "disagree": 0, "too_close_to_tell": 1}, "mean_difference": 0.12, "mean_absolute_difference_as_percent_of_the_mean_size": 80.0, "mean_absolute_difference_in_changes_between_members_as_percent_of_their_mean_size": 100.0}}}, {"quantity": "the adsorption energy, in eV", "methods_and_checks": ["Plane-wave PAW DFT on slabs in VASP 6.6.1, with no zero-point terms. A learned potential proposed the structures, r²SCAN+rVV10 converged them, and any other method is a single point on those. This sort of step missed our check against measurements. Against 4 measured apparent activation energies, of silanes with silica's OH and of water with Al–CH₃, with zero-point terms added, r²SCAN+rVV10 was off by 0.27 eV on average (31% of their mean size), and too low in 2. On the same structures the error was 0.26 eV (30%) in HSE06-D3(BJ), 0.28 eV (33%) in rev-vdW-DF2, 0.48 eV (56%) in RPBE. Of 5 differences over 0.3 eV between those cases, r²SCAN+rVV10 had the right sign in 3, and was off by 0.45 eV (55%) on average. One reference was measured in supercritical CO₂, and one is our slope through two measured rates. No barrier of a metal precursor, or on a nitride, was checked. As a rough test of energies, one molecule's ligand exchanges in r²SCAN+rVV10 released this share of a whole cycle's measured heat, which includes the film's condensation: 72% for Al₂O₃. These checks, and any counts of repeated searches, are from calculations in our DFT code, another code. On our DFT code's structures for 81 cases, VASP's barriers and energies differed from that code's by a mean 0.016 eV in r²SCAN+rVV10 (1.4% of their mean size), by 0.009 eV or less in HSE06-D3(BJ) and RPBE (under 1%), and by 0.031 eV in rev-vdW-DF2 (3%). In the 38 quickest of 64 cases that were repeated whole, r²SCAN+rVV10's values differed by a median 0.013 eV (1%). But three of those searches ended with another path or site, and had values up to fourfold, or 1.5 eV, apart. RPBE has no dispersion term, so can put a state that dispersion binds, as it does a large adsorbed molecule, far too high. The methods' agreement is therefore also counted without it. A value “on a cluster” is a hybrid's on the slab, corrected to the named method on a cluster that is cut from it, and so isn't independent of that hybrid's."], "members": [{"member": "Cl", "note": "Its own record lists a doubt. Its first exchange was kept to paired silanols, and so may be at another site than that exchange's own record has. It lies at whichever site of one amorphous patch its own search chose, so a difference from another member can be that of their sites.", "r²SCAN+rVV10": -0.59, "CCSD(T) on a cluster": -0.54, "HSE06-D3(BJ)": -0.55, "rev-vdW-DF2": -0.55, "RPBE": -0.29, "ωB97M-V on a cluster": -0.54}, {"member": "NMe₂", "note": "Its first exchange was kept to paired silanols, and so may be at another site than that exchange's own record has. It lies at whichever site of one amorphous patch its own search chose, so a difference from another member can be that of their sites.", "r²SCAN+rVV10": -0.59, "CCSD(T) on a cluster": -0.51, "HSE06-D3(BJ)": -0.52, "rev-vdW-DF2": -0.53, "RPBE": -0.08, "ωB97M-V on a cluster": -0.53}], "agreement": {"margin": 0.03, "all methods but CCSD(T) on a cluster and RPBE and ωB97M-V on a cluster": {"on_each_member's_sign": {"agree": 2, "disagree": 0}, "on_each_pair's_order": {"agree": 0, "disagree": 0, "too_close_to_tell": 1}}, "all methods": {"on_each_member's_sign": {"agree": 2, "disagree": 0}, "on_each_pair's_order": {"agree": 0, "disagree": 0, "too_close_to_tell": 1}}, "HSE06-D3(BJ) against r²SCAN+rVV10": {"on_each_member's_sign": {"agree": 2, "disagree": 0}, "on_each_pair's_order": {"agree": 0, "disagree": 0, "too_close_to_tell": 1}, "mean_difference": 0.055, "mean_absolute_difference_as_percent_of_the_mean_size": 9.3, "mean_absolute_difference_in_changes_between_members_as_percent_of_their_mean_size": null}, "rev-vdW-DF2 against r²SCAN+rVV10": {"on_each_member's_sign": {"agree": 2, "disagree": 0}, "on_each_pair's_order": {"agree": 0, "disagree": 0, "too_close_to_tell": 1}, "mean_difference": 0.05, "mean_absolute_difference_as_percent_of_the_mean_size": 8.5, "mean_absolute_difference_in_changes_between_members_as_percent_of_their_mean_size": null}, "CCSD(T) on a cluster against r²SCAN+rVV10": {"on_each_member's_sign": {"agree": 2, "disagree": 0}, "on_each_pair's_order": {"agree": 0, "disagree": 0, "too_close_to_tell": 1}, "mean_difference": 0.065, "mean_absolute_difference_as_percent_of_the_mean_size": 11.0, "mean_absolute_difference_in_changes_between_members_as_percent_of_their_mean_size": null}, "RPBE against r²SCAN+rVV10": {"on_each_member's_sign": {"agree": 2, "disagree": 0}, "on_each_pair's_order": {"agree": 0, "disagree": 0, "too_close_to_tell": 1}, "mean_difference": 0.405, "mean_absolute_difference_as_percent_of_the_mean_size": 68.6, "mean_absolute_difference_in_changes_between_members_as_percent_of_their_mean_size": null}, "ωB97M-V on a cluster against r²SCAN+rVV10": {"on_each_member's_sign": {"agree": 2, "disagree": 0}, "on_each_pair's_order": {"agree": 0, "disagree": 0, "too_close_to_tell": 1}, "mean_difference": 0.055, "mean_absolute_difference_as_percent_of_the_mean_size": 9.3, "mean_absolute_difference_in_changes_between_members_as_percent_of_their_mean_size": null}}}, {"quantity": "the reaction energy, in eV", "methods_and_checks": ["Plane-wave PAW DFT on slabs in VASP 6.6.1, with no zero-point terms. A learned potential proposed the structures, r²SCAN+rVV10 converged them, and any other method is a single point on those. This sort of step missed our check against measurements. Against 4 measured apparent activation energies, of silanes with silica's OH and of water with Al–CH₃, with zero-point terms added, r²SCAN+rVV10 was off by 0.27 eV on average (31% of their mean size), and too low in 2. On the same structures the error was 0.26 eV (30%) in HSE06-D3(BJ), 0.28 eV (33%) in rev-vdW-DF2, 0.48 eV (56%) in RPBE. Of 5 differences over 0.3 eV between those cases, r²SCAN+rVV10 had the right sign in 3, and was off by 0.45 eV (55%) on average. One reference was measured in supercritical CO₂, and one is our slope through two measured rates. No barrier of a metal precursor, or on a nitride, was checked. As a rough test of energies, one molecule's ligand exchanges in r²SCAN+rVV10 released this share of a whole cycle's measured heat, which includes the film's condensation: 72% for Al₂O₃. These checks, and any counts of repeated searches, are from calculations in our DFT code, another code. On our DFT code's structures for 81 cases, VASP's barriers and energies differed from that code's by a mean 0.016 eV in r²SCAN+rVV10 (1.4% of their mean size), by 0.009 eV or less in HSE06-D3(BJ) and RPBE (under 1%), and by 0.031 eV in rev-vdW-DF2 (3%). In the 38 quickest of 64 cases that were repeated whole, r²SCAN+rVV10's values differed by a median 0.013 eV (1%). But three of those searches ended with another path or site, and had values up to fourfold, or 1.5 eV, apart. RPBE has no dispersion term, so can put a state that dispersion binds, as it does a large adsorbed molecule, far too high. The methods' agreement is therefore also counted without it. A value “on a cluster” is a hybrid's on the slab, corrected to the named method on a cluster that is cut from it, and so isn't independent of that hybrid's."], "members": [{"member": "Cl", "note": "Its own record lists a doubt. Its first exchange was kept to paired silanols, and so may be at another site than that exchange's own record has. It lies at whichever site of one amorphous patch its own search chose, so a difference from another member can be that of their sites.", "r²SCAN+rVV10": -0.43, "HSE06-D3(BJ)": -0.33, "rev-vdW-DF2": -0.37, "RPBE": -0.26}, {"member": "NMe₂", "note": "Its first exchange was kept to paired silanols, and so may be at another site than that exchange's own record has. It lies at whichever site of one amorphous patch its own search chose, so a difference from another member can be that of their sites.", "r²SCAN+rVV10": -0.62, "HSE06-D3(BJ)": -0.52, "rev-vdW-DF2": -0.54, "RPBE": -0.66}], "agreement": {"margin": 0.03, "all methods but RPBE": {"on_each_member's_sign": {"agree": 2, "disagree": 0}, "on_each_pair's_order": {"agree": 1, "disagree": 0}}, "all methods": {"on_each_member's_sign": {"agree": 2, "disagree": 0}, "on_each_pair's_order": {"agree": 1, "disagree": 0}}, "HSE06-D3(BJ) against r²SCAN+rVV10": {"on_each_member's_sign": {"agree": 2, "disagree": 0}, "on_each_pair's_order": {"agree": 1, "disagree": 0}, "mean_difference": 0.1, "mean_absolute_difference_as_percent_of_the_mean_size": 19.0, "mean_absolute_difference_in_changes_between_members_as_percent_of_their_mean_size": 0.0}, "rev-vdW-DF2 against r²SCAN+rVV10": {"on_each_member's_sign": {"agree": 2, "disagree": 0}, "on_each_pair's_order": {"agree": 1, "disagree": 0}, "mean_difference": 0.07, "mean_absolute_difference_as_percent_of_the_mean_size": 13.3, "mean_absolute_difference_in_changes_between_members_as_percent_of_their_mean_size": 10.5}, "RPBE against r²SCAN+rVV10": {"on_each_member's_sign": {"agree": 2, "disagree": 0}, "on_each_pair's_order": {"agree": 1, "disagree": 0}, "mean_difference": 0.065, "mean_absolute_difference_as_percent_of_the_mean_size": 20.0, "mean_absolute_difference_in_changes_between_members_as_percent_of_their_mean_size": 110.5}}}]}